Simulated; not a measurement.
{"formula": "La3Ag4Si4", "space_group": "Immm", "property": "surface energy and work function", "of": {"face": "(1 1 4)", "termination": "Si, with Si at 0.23 Å and LaAg at 0.44 Å beneath it as cut"}, "method": {"name": "r²SCAN on a slab", "program": "dft", "known_error": "In our r²SCAN tests, work functions were 0.2 eV too low on average and up to 0.7 (37 faces of 16 crystals), and five elements' mean surface energies within 21% of measurement; compounds' are untested."}, "notes": ["The surface stress is rough: in our test on one face of a metal, it went from 0.8 to 1.9 N/m with the mesh and the thickness.", "The cut breaks 11.4 La–Ag (3.26 to 3.38 Å), 11.4 La–Si (3.25 to 3.42 Å), 6.9 Ag–Si (2.51 to 2.64 Å) and 2.3 Ag–Ag (3.07 Å) bonds per nm², for the two new faces together.", "The slab is bare and stoichiometric. A learned potential (PET-OMat) chose its cut and starting positions, from which r²SCAN relaxed it. A reconstruction may have been missed, and no other thickness was tried."], "structure": {"cell": {"a": 4.323, "b": 4.347, "c": 25.728}, "sites": [["La", "2a", 0, 0, 0], ["La", "4j", 0.5, 0, 0.3507], ["Ag", "4i", 0, 0, 0.2501], ["Ag", "4j", 0.5, 0, 0.0948], ["Si", "4i", 0, 0, 0.4537], ["Si", "4j", 0.5, 0, 0.1916]], "relaxed_in": "r²SCAN", "starting_structure": "a calculated one, made by putting other elements into a structure from the Materials Project or the Crystallography Open Database and relaxing it with the learned potential PET-OMat", "slab": {"atoms": 44, "thickness_A": 11.1, "surface_cell": {"a": 6.13, "b": 14.57, "gamma": 78.0}}}, "values": {"surface_energy_J_per_m2": 1.07, "work_function_eV": 3.65, "tensile_surface_stress_averaged_over_directions_N_per_m": 0.6, "outer_atoms_move_out_from_slab_middle_A": {"Si": -0.11}}, "ground_state": {"method": "r²SCAN", "program": "dft", "energy_above_hull_meV_per_atom": 29, "magnetic_order": "none"}, "run_times": {"this_property": ["The learned potential PET-OMat, first guess at the structure, which DFT may not use (11 atoms): 8 s on 4 vCPUs (Intel Xeon).", "The learned potential PET-OMat, screening and relaxations of candidate slabs, 3 runs (at most 112 atoms): from 44 s (1 face) to 4.5 min (14 faces) on 16 vCPUs, summing to 6.0 min.", "r²SCAN relaxation in a fixed cell, 3 runs (18 k-points, cell with vacuum, 6 steps): from 46 s (55 atoms) to 2.5 min (44 atoms) on 16 vCPUs, summing to 4.2 min.", "r²SCAN single point, 6 runs: from 36 s (55 atoms, 39 k-points, cell with vacuum) to 99 s (44 atoms, 36 k-points, cell with vacuum) on 16 vCPUs, summing to 6.6 min.", "Together these used 4.5 vCPU-hours.", "These runs were for 3 cuts of its faces together."]}}